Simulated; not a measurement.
{"formula": "Sr8NiAg2", "space_group": "C2/m", "property": "magnetic ground state among collinear orders", "method": {"name": "r²SCAN+rVV10", "program": "dft", "known_error": "On metals of V to Ni other than oxides and halides in our tests, it told rightly whether a magnet has a net moment or is an antiferromagnet in 82 of 96, made strong magnets' net moments 14% too large on average, and gave moments to 13 of 22 that have no magnetic order. Its competing phases and elements may have used any of our builds. Put on one zero, their energies agreed within 0.13 meV per atom in nine of ten, but about one magnetic run in fifty ended in another state."}, "notes": ["The moments are spins alone, and a site's is that within a sphere whose radius is about 0.4 of its atom's shortest bond.", "r²SCAN+rVV10 can give a metal moments that are too large, or that the real one lacks, and can choose the wrong order."], "caution": "Some of these results are doubtful; see the notes after them.", "values": {"magnetic_order": "ferromagnetic", "kind_of_order_is_decided_in_this_method": false, "net_moment_μB_per_formula_unit": 0.08, "magnetisation_T": 0.002, "site_moments_μB": {"Ni": 0.08}, "spin_polarisation_at_fermi_level_percent": -23, "list_of_orders": [{"order": "parallel spins", "energy_meV_per_magnetic_atom": 0}, {"order": "no moments", "energy_meV_per_magnetic_atom": 45}]}, "structure": {"cell": {"a": 14.611, "b": 7.974, "c": 8.123, "beta": 91.08}, "sites": [["Sr", "4i", 0.1985, 0, 0.1099], ["Sr", "4i", 0.2965, 0, 0.6085], ["Sr", "8j", 0.0419, 0.2477, 0.7566], ["Ni", "2a", 0, 0, 0], ["Ag", "4i", 0.0938, 0, 0.4531]], "relaxed_in": "r²SCAN+rVV10", "starting_structure": "a calculated one from the Alexandria database"}, "ground_state": {"method": "r²SCAN+rVV10", "program": "dft", "energy_above_hull_meV_per_atom": 77}, "notes_on_the_results": {"notes": ["By their coarse meshes of k-points, the list's energies can be several meV off.", "The polarisation is averaged over about 0.1 eV, and is negative since it favours the minority spin.", "The magnetic order is undecided, since no order with opposed spins was tried. The values are for parallel spins.", "This is the lowest state found from two collinear starts. The list's distances and energies, per Ni, are from rougher runs with fewer k-points, on the structure relaxed from parallel spins. With the two compared states relaxed and with the full k-points, the best other state lies 44 meV per Ni higher."]}}